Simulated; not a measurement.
{"formula": "Sc2CoP", "space_group": "P2_1/m", "property": "Bader charges", "method": {"name": "r²SCAN, with Bader's analysis of the density", "program": "our DFT code", "known_error": "In our tests on over 100 crystals, our DFT code's and VASP's mean charges of an element differed by 0.01 e in the median, and by about 0.3 e at most, in perchlorates, where our DFT code's match a calculation with all the electrons."}, "notes": ["A Bader charge is not an oxidation state: in a salt it's usually smaller, and in an alloy it also counts how the atoms share the space.", "Our own script averages the atoms' charges, and gives any maximum of the density on a bond between two like atoms of a non-metal or metalloid to those atoms.", "Electrons between the atoms, as in an electride, count as an atom's unless the density has a maximum there.", "The remaining notes are on the crystal's structure and ground state.", "r²SCAN puts the magnetic metals Cr, Fe and Co too low in energy beside many of their compounds, so one that has been made can seem unstable, most of all where that element is among its competing phases."], "structure": {"cell": {"a": 5.241, "b": 3.772, "c": 7.112, "beta": 110.59}, "sites": [["Sc", "2e", 0.2164, 0.25, 0.4464], ["Sc", "2e", 0.2196, 0.25, 0.9094], ["Co", "2e", 0.6247, 0.25, 0.2773], ["P", "2e", 0.6568, 0.25, 0.7908]], "relaxed_in": "r²SCAN", "starting_structure": "a calculated one from the Alexandria database"}, "values": {"mean_charges_e": {"Sc": 1.51, "Co": -1.34, "P": -1.68}, "mean_basin_volumes_Å3": {"Sc": 11.2, "Co": 20.0, "P": 23.3}}, "ground_state": {"method": "r²SCAN", "program": "our DFT code", "energy_above_hull_meV_per_atom": 98, "magnetic_order": "none"}, "notes_on_the_results": {"notes": ["The remaining notes are on the crystal's structure and ground state.", "Another structure of this formula, one from Alexandria in space group Amm2, lies 62 meV per atom below the crystal."]}, "run_times": {"this_property": ["Our DFT code, r²SCAN single point with Bader charges (8 atoms, 672 k-points): 15 s on 16 vCPUs (AMD EPYC)."]}}